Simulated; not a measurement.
{"formula": "Ni5Pd3", "space_group": "P4/mmm", "property": "a calculation that gave no result", "of": {"calculation": "small strains"}, "method": {"name": "small strains, for the crystal as relaxed in r²SCAN", "program": "The DFT code for the ground state"}, "notes": ["The remaining notes are on the crystal's structure and ground state.", "r²SCAN can give a metal moments that are too large, or that the real one lacks, and can choose the wrong order."], "caution": "The crystal's structure or ground state is in some doubt; see the notes after the results.", "structure": {"cell": {"a": 2.633, "c": 14.163}, "sites": [["Ni", "1a", 0, 0, 0], ["Ni", "2g", 0, 0, 0.2229], ["Ni", "2h", 0.5, 0.5, 0.1129], ["Pd", "1b", 0, 0, 0.5], ["Pd", "2h", 0.5, 0.5, 0.3507]], "relaxed_in": "r²SCAN", "starting_structure": "a calculated one from the Alexandria database"}, "ground_state": {"method": "r²SCAN", "program": "dft", "energy_above_hull_meV_per_atom": 48, "magnetic_order": "ferromagnetic", "kind_of_order_is_decided_in_this_method": false}, "notes_on_the_results": {"notes": ["A strained cell's electrons did not reach self-consistency.", "The remaining notes are on the crystal's structure and ground state.", "The magnetic order is undecided, since the lowest states are too close to rank with confidence."]}, "run_times": {"this_calculation": ["r²SCAN relaxation in a fixed cell for the elastic constants (8 atoms, 3,380 k-points, spin-polarised, 5 steps): 17 min on 16 vCPUs (AMD EPYC).", "r²SCAN relaxation in a fixed cell for the elastic constants, with its SCF unconverged, 4 runs (8 atoms, 3,380 k-points, spin-polarised): 11 to 25 min each on 16 vCPUs (AMD EPYC), summing to 71 min.", "Together these used 23 vCPU-hours."]}}